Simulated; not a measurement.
{"formula": "CsV3O(PO4)(P2O7)2", "space_group": "Cm", "property": "refractive index and optical absorption", "method": {"name": "r²SCAN+U by independent particles, moved to HSE06's gap, without excitons, local fields, phonons or spin–orbit coupling", "program": "dft", "known_error": "We have no test on magnets, and in our tests on 54 other crystals with direct gaps over 1.2 eV, it missed the refractive index measured below the gap by 3% on average."}, "notes": ["HSE06 can hold up moments and open a false gap in a compound that is really a metal, as many with one d electron or a mixed valence are.", "The onsets share the error of HSE06's gap. In our tests on seven magnetic oxides of Ti or V, HSE06's gap was 0.9 to 2.2 eV wider than the measured one.", "Coordinates of k are in the reciprocal axes of the conventional cell.", "The remaining notes are on the crystal's structure and ground state.", "r²SCAN+U can choose the wrong magnetic order, or give one to a crystal that really has none.", "A U can give moments to a compound with one d electron that really has none, as it does the metal SrVO₃, and VO₂, whose ions really pair."], "caution": "Some of these results are doubtful; see the notes after them.", "structure": {"cell": {"a": 9.317, "b": 14.003, "c": 6.266, "beta": 105.43}, "sites": [["Cs", "2a", -0.0017, 0, 0.0029], ["V", "2a", 0.3333, 0, 0.6806], ["V", "4b", 0.2282, 0.376, 0.346], ["P", "2a", 0.4269, 0, 0.2213], ["P", "4b", 0.0953, 0.1845, 0.524], ["P", "4b", 0.1336, 0.3544, 0.7978], ["O", "2a", 0.3216, 0, 0.3743], ["O", "2a", 0.3257, 0, 0.9823], ["O", "2a", 0.7722, 0, 0.3402], ["O", "4b", 0.0211, 0.4096, 0.2629], ["O", "4b", 0.095, 0.2449, 0.7407], ["O", "4b", 0.1721, 0.2434, 0.3825], ["O", "4b", 0.1758, 0.0939, 0.6164], ["O", "4b", 0.2209, 0.3568, 0.0379], ["O", "4b", 0.2366, 0.3883, 0.6611], ["O", "4b", 0.436, 0.337, 0.4035], ["O", "4b", 0.4842, 0.0961, 0.7484]], "relaxed_in": "r²SCAN+U (U = 1 eV on V)", "starting_structure": "a guess, made by putting other elements into another crystal's structure, and relaxing or resizing it with learned potentials"}, "values": {"refractive_index_at_long_wavelengths": 1.83, "electronic_permittivity": 3.33, "refractive_index_at_589_nm": 1.93, "refractive_index_at_589_nm_by_polarisation": {"at 36° from a": 1.9, "at 51° from c": 1.93, "along b": 1.98}, "birefringence_at_long_wavelengths": 0.069, "birefringence_at_589_nm": 0.077, "abbe_number": null, "onset_of_direct_absorption_at_1_per_μm_eV": 2.59, "onset_above_band_gap_eV": 0.21, "onset_of_direct_absorption_at_10_per_μm_eV": 2.68, "direct_absorption_at_589_nm_per_μm": 0, "efficiency_of_an_ideal_solar_cell_0.5_μm_thick_by_direct_absorption_percent": 8.6}, "ground_state": {"method": "r²SCAN+U", "program": "dft", "energy_above_hull_meV_per_atom": 0, "magnetic_order": "ferromagnetic"}, "notes_on_the_results": {"notes": ["Every transition is moved up by 1.60 eV, which makes the least direct gap 2.58 eV, as in HSE06. The band gap in HSE06 is 2.37 eV, and without phonons nothing is absorbed between the two.", "The transition across r²SCAN+U's least direct gap, at a point near k = (0.38, 0, 0.12), is forbidden or nearly so: its Kane energy 2|p|²/m is under 0.01 eV. No transition at that point up to 3.0 eV higher has a mean Kane energy of 1 eV.", "The polarisations' onsets lie close together: their spread, from where one reaches 1 per μm to where all do, is 0.04 eV.", "Up to 10 eV, the mean ε₂, smoothed by 0.1 eV, has peaks of 1.8 at 2.8 eV, 2.2 at 4.3 eV and 2.7 at 5.1 eV.", "The mean index rises by 0.2596 from 656 to 486 nm, for an Abbe number of 3.6, which doesn't count, since the crystal absorbs at or near those wavelengths.", "Sunlight (AM1.5G) offers 7.8 mA/cm² above the band gap of 2.37 eV, of which a film 500 nm thick on a mirror, with no reflection at its front, absorbs 4.6 by direct transitions. With only the radiative loss of a perfect absorber with that gap, a film's efficiency would be 8.6%. That is as uncertain as the absorption near the edge.", "The shift exceeds the gap that it corrects, so the strength of the absorption near the edge is uncertain. Where that absorption is strong, the index is uncertain too, even at long wavelengths. In a magnet one shift for all transitions is crude, and those within an ion's own shell, which colour many such crystals, are missing."]}, "run_times": {"this_property": ["HSE06 single point with band energies (28 atoms, 24 k-points, bands at 6 k-points, spin-polarised): 3.5 min on 16 vCPUs (AMD EPYC).", "r²SCAN+U single point with independent-particle optics (28 atoms, 96 k-points, 24-point k-mesh for the optics, 195 bands, k·p interpolation between the k-points, spin-polarised): 52 s on 16 vCPUs (AMD EPYC).", "r²SCAN+U single point with independent-particle optics (28 atoms, 96 k-points, 1 k-point for the optics, 51 empty bands, spin-polarised): 2.6 min on 16 vCPUs (Intel Xeon).", "Together these used 1.9 vCPU-hours."]}}